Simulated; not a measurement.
{"formula": "Ca2Pd6InB", "space_group": "C2/m", "property": "relaxed structure and formation energy", "method": {"name": "r²SCAN", "program": "dft", "known_error": "On alloys and other crystals with few anions or none in our tests, it missed measured formation enthalpies by 0.05 eV per atom and volumes by 1.5% on average. Its competing phases and elements may have used any of our builds. Put on one zero, their energies agreed within 0.13 meV per atom in nine of ten, but about one magnetic run in fifty ended in another state."}, "notes": ["A learned potential took the relaxation's first steps, and DFT finished it. No distortion of lower symmetry was looked for, except any that an order of spins or orbitals brings, so the crystal may be unstable against one.", "The hull is built from a list of measured and predicted phases of these elements, in the same method. Most of those were relaxed by a learned potential and then loosely by DFT, which in a few left the potential's cell as it was.", "In our tests the cohesive energies of 22 transition metals missed by 0.4 eV per atom on average, and a compound carries its elements' errors in proportion.", "The states at the Fermi level are averaged over about 0.1 eV.", "A label such as Pd1 counts that element's sites, in the structure's order.", "Our list of phases has no other structure of this formula, so none was compared."], "values": {"formation_energy_eV_per_atom": -0.6, "energy_above_hull_meV_per_atom": 95, "cohesive_energy_eV_per_atom": 4.34, "band_gap_eV": 0.0, "states_at_fermi_level_per_eV_per_atom": 0.34, "unenhanced_sommerfeld_coefficient_mJ_per_K2_per_mol_of_atoms": 0.8, "density_g_per_cm3": 7.44, "volume_Å3_per_atom": 18.84, "magnetic_order": "none", "dimensions_of_bonding": 3, "is_polar": false, "nearest_neighbours_Å": {"Pd–B": 2.07, "Pd–In": 2.68, "Ca–Pd": 3.0}, "neighbours": {"Ca": "12 Pd (6 at 3.00 to 3.02 and 6 at 3.54 to 3.85 Å) and 3 In (2 at 3.53 and 1 at 3.56 Å)", "Pd1": "1 B at 2.07 Å, 1 In at 2.68 Å, 6 Pd (2 at 2.76, 2 at 2.86 and 2 at 2.98 Å) and 4 Ca (2 at 3.02, 1 at 3.54 and 1 at 3.85 Å)", "Pd2": "1 B at 2.07 Å, 1 In at 2.68 Å, 6 Pd at 2.76 to 2.98 Å and 4 Ca (2 at 3.00 to 3.02 and 2 at 3.59 to 3.78 Å)", "In": "6 Pd at 2.68 Å and 6 Ca (4 at 3.53 and 2 at 3.56 Å) [distorted icosahedron]", "B": "6 Pd at 2.07 Å [BPd₆ octahedron]"}, "lowest_mixture_of_other_formulas": [{"formula": "Ca2Pd6B", "space_group": "Fm-3m", "share_of_atoms": 0.676, "formation_energy_eV_per_atom": -0.699, "structure_is_from": "Alexandria"}, {"formula": "CaPd3In2", "space_group": "P6mm", "share_of_atoms": 0.274, "formation_energy_eV_per_atom": -0.715, "structure_is_from": "our own calculations"}, {"formula": "CaB6", "space_group": "Pm-3m", "share_of_atoms": 0.029, "formation_energy_eV_per_atom": -0.477, "structure_is_from": "the Materials Project"}, {"formula": "Pd13In9", "space_group": "P-3m1", "share_of_atoms": 0.021, "formation_energy_eV_per_atom": -0.588, "structure_is_by_analogy": true}], "energy_above_that_mixture_meV_per_atom": 95}, "structure": {"cell": {"a": 9.957, "b": 5.746, "c": 7.39, "beta": 116.99}, "sites": [["Ca", "4i", 0.2722, 0, 0.8121], ["Pd", "4i", 0.2682, 0, 0.3302], ["Pd", "8j", 0.0259, 0.2409, 0.3246], ["In", "2a", 0, 0, 0], ["B", "2d", 0, 0.5, 0.5]], "relaxed_in": "r²SCAN", "before_relaxation": {"source": "a calculated one from the Alexandria database", "space_group": "C2/m", "cell": {"a": 10.071, "b": 5.81, "c": 7.474, "beta": 117.3}, "sites": [["Ca", "4i", 0.2717, 0, 0.8064], ["Pd", "4i", 0.2677, 0, 0.3325], ["Pd", "8j", 0.0244, 0.2409, 0.3242], ["In", "2a", 0, 0, 0], ["B", "2d", 0, 0.5, 0.5]]}}, "notes_on_the_results": {"notes": ["The crystal's structure is within 0.1 Å of space group R-3m.", "The formation energy is relative to fcc Ca, fcc Pd (ferromagnetic in r²SCAN, unlike the real metal; the moments lower that metal by about 10 meV per Pd atom), tetragonal In and α-rhombohedral B.", "No lower state came from starting with parallel spins."]}, "run_times": {"relaxation_and_ground_state": ["The learned potential PET-MAD, first guess at the structure, which DFT may not use (10 atoms): 13 s on 4 vCPUs (AMD EPYC).", "r²SCAN single point, 2 runs (10 atoms): 15 s (180 k-points, light settings) and 17 s (48 k-points, spin-polarised) on 4 vCPUs (AMD EPYC).", "r²SCAN single point, 2 runs (10 atoms, 180 k-points, spin-polarised, light settings): 9 to 10 s each on 16 vCPUs.", "r²SCAN relaxation, 2 runs (10 atoms): 19 s (192 k-points, 7 steps) and 69 s (480 k-points, 5 steps) on 16 vCPUs.", "r²SCAN single point with band energies (10 atoms, 245 k-points, bands at 320 k-points): 12 s on 16 vCPUs (AMD EPYC).", "Together these used 35 vCPU-minutes."]}}